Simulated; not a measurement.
{"formula": "Tl2PO3", "space_group": "Pbca", "property": "effective masses", "method": {"name": "r²SCAN without spin–orbit coupling or phonons, as the bare bands' conductivity masses, averaged over each edge's carriers at 300 K", "program": "The DFT code and BoltzTraP2 26.3.1", "known_error": "In our tests against HSE06 with spin–orbit coupling, r²SCAN's mean masses were 8% off for the electrons of 12 semiconductors and 13% off for the holes of nine, which were mostly too light."}, "notes": ["A carrier's mass is the harmonic mean over directions.", "The distance to the next band is the least at one k-point, among the states within 0.1 eV of the edge.", "Spin–orbit coupling on its heavy atoms can change the masses markedly.", "Coordinates of k are in the reciprocal axes of the conventional cell.", "The remaining notes are on the crystal's structure and ground state.", "The gap in r²SCAN is typically 20 to 30% too narrow, by our tests.", "With spin–orbit coupling a gap in r²SCAN is usually too narrow, so it needn't be nearer the real one than the gap without."], "caution": "The crystal's structure or ground state is in some doubt; see the notes after the results.", "structure": {"cell": {"a": 5.424, "b": 13.197, "c": 12.608}, "sites": [["Tl", "8c", -0.0006, 0.0753, 0.1501], ["Tl", "8c", 0.061, 0.2177, 0.8593], ["P", "8c", 0.0232, 0.0643, 0.5548], ["O", "8c", 0.0905, 0.5336, 0.839], ["O", "8c", 0.1068, 0.6572, 0.9928], ["O", "8c", 0.1937, 0.5789, 0.5598]], "relaxed_in": "r²SCAN", "starting_structure": "a calculated one from the Materials Project"}, "values": {"electron_mass_mₑ": 0.95, "electron_masses_by_direction_mₑ": {"along a": 0.69, "along b": 0.93, "along c": 1.6}, "electron_density_of_states_mass_mₑ": 1.7, "effective_density_of_conduction_states_at_300_K_per_cm3": 5.8e+19, "conduction_bottom_at": "near k = (0.25, 0, 0)", "distance_to_the_next_conduction_band_eV": 0.0, "hole_mass_mₑ": 1.9, "hole_masses_by_direction_mₑ": {"along a": 0.9, "along c": 3.8, "along b": 5.7}, "hole_density_of_states_mass_mₑ": 3.3, "effective_density_of_valence_states_at_300_K_per_cm3": 1.5e+20, "valence_top_at": "near k = (0, 0.33, 0)", "distance_to_the_next_valence_band_eV": 0.0}, "ground_state": {"method": "r²SCAN", "program": "dft", "energy_above_hull_meV_per_atom": 35, "magnetic_order": "none"}, "notes_on_the_results": {"notes": ["The remaining notes are on the crystal's structure and ground state.", "The ground state's band edges weren't searched for again with spin–orbit coupling, so its gap with that may be too wide."]}, "run_times": {"this_property": ["r²SCAN single point with band energies, 6 runs (48 atoms, 12 k-points): from 21 s (bands at 20 k-points) to 4.4 min (bands at 320 k-points) on 16 vCPUs (AMD EPYC), summing to 15 min.", "r²SCAN single point with band energies (48 atoms, 12 k-points, bands at 1 k-point): 32 s on 4 vCPUs (AMD EPYC).", "BoltzTraP2, band interpolation and Boltzmann transport (48 atoms, 10 bands, 503 irreducible k-points): 9 s on 4 vCPUs (AMD EPYC).", "Together these used 3.9 vCPU-hours."]}}